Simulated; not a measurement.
{"formula": "EuNiSi2", "space_group": "Cmcm", "property": "Bader charges", "method": {"name": "r²SCAN, with Bader's analysis of the density", "program": "our DFT code", "known_error": "In our tests on over 100 crystals, our DFT code's and VASP's mean charges of an element differed by 0.01 e in the median, and by about 0.3 e at most, in perchlorates, where our DFT code's match a calculation with all the electrons."}, "notes": ["Sites are numbered by element in the order of the structure's list, and are given only where an element's atoms differ by 0.05 e or more.", "A Bader charge is not an oxidation state: in a salt it's usually smaller, and in an alloy it also counts how the atoms share the space.", "Our own script averages the atoms' charges, and gives any maximum of the density on a bond between two like atoms of a non-metal or metalloid to those atoms.", "Electrons between the atoms, as in an electride, count as an atom's unless the density has a maximum there.", "The remaining notes are on the crystal's structure and ground state.", "r²SCAN puts Eu's filled 4f levels too high, which narrows the gap of a compound of divalent Eu or closes it, and its volume can be 5% too small. It also binds trivalent Eu too weakly, by about 0.6 eV for each Eu atom beyond its usual error, in our test against measurement.", "r²SCAN can choose the wrong magnetic order in a metal."], "values": {"mean_charges_e": {"Eu": 1.34, "Ni": -0.8, "Si": -0.27}, "charges_of_unlike_sites_e": {"Si1": -0.62, "Si2": 0.08}, "mean_basin_volumes_Å3": {"Eu": 17.8, "Ni": 14.9, "Si": 17.9}}, "structure": {"cell": {"a": 4.15, "b": 16.455, "c": 4.015}, "sites": [["Eu", "4c", 0, 0.1074, 0.25], ["Ni", "4c", 0, 0.319, 0.25], ["Si", "4c", 0, 0.4585, 0.25], ["Si", "4c", 0, 0.7504, 0.25]], "relaxed_in": "r²SCAN", "starting_structure": "a calculated one from the Materials Project"}, "ground_state": {"method": "r²SCAN", "program": "our DFT code", "energy_above_hull_meV_per_atom": 0, "magnetic_order": "antiferromagnetic"}, "run_times": {"this_property": ["Our DFT code, r²SCAN single point with Bader charges (16 atoms, 360 k-points, spin-polarised): 2.8 min on 16 vCPUs (AMD EPYC)."]}}